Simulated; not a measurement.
{"formula": "Rh3PtB2", "space_group": "Pm", "property": "Bader charges", "method": {"name": "r²SCAN, with Bader's analysis of the density", "program": "our DFT code", "known_error": "In our tests on over 100 crystals, our DFT code's and VASP's mean charges of an element differed by 0.01 e in the median, and by about 0.3 e at most, in perchlorates, where our DFT code's match a calculation with all the electrons."}, "notes": ["Sites are numbered by element in the order of the structure's list, and are given only where an element's atoms differ by 0.05 e or more.", "A Bader charge is not an oxidation state: in a salt it's usually smaller, and in an alloy it also counts how the atoms share the space.", "Our own script averages the atoms' charges, and gives any maximum of the density on a bond between two like atoms of a non-metal or metalloid to those atoms.", "Electrons between the atoms, as in an electride, count as an atom's unless the density has a maximum there.", "The values leave out spin–orbit coupling."], "structure": {"cell": {"a": 4.521, "b": 3.222, "c": 5.01, "beta": 90.45}, "sites": [["Rh", "1a", 0, 0, 0], ["Rh", "1a", 0.2314, 0, 0.5086], ["Rh", "1b", 0.499, 0.5, 0.035], ["Pt", "1b", 0.7345, 0.5, 0.5292], ["B", "1a", 0.589, 0, 0.785], ["B", "1b", 0.0989, 0.5, 0.2549]], "relaxed_in": "r²SCAN", "starting_structure": "a calculated one from the Open Quantum Materials Database"}, "values": {"mean_charges_e": {"Rh": -0.05, "Pt": -0.35, "B": 0.25}, "charges_of_unlike_sites_e": {"B1": 0.28, "B2": 0.22}, "mean_basin_volumes_Å3": {"Rh": 14.6, "Pt": 16.9, "B": 6.1}}, "ground_state": {"method": "r²SCAN", "program": "our DFT code", "energy_above_hull_meV_per_atom": 18, "magnetic_order": "none"}, "run_times": {"this_property": ["Our DFT code, r²SCAN single point with Bader charges (6 atoms, 1,200 k-points): 58 s on 4 vCPUs (AMD EPYC)."]}}